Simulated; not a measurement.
{"formula": "Ba2BiCu2S5", "space_group": "C2/m", "property": "electric field gradients and quadrupole couplings", "method": {"name": "r²SCAN", "program": "dft", "known_error": "In our tests on 74 crystals, 83 quadrupole couplings of various elements lay typically 10% from the measured ones, and within 25% four times in five, though small ones can be far off."}, "notes": ["The gradients are for atoms at rest. Vzz is the tensor's principal value of largest size. A coupling is the size of eQVzz/h, for the isotope's tabulated quadrupole moment Q (Stone, IAEA, INDC(NDS)-0833, 2021, and for Bi arXiv:2503.19488). A site's number counts its element's sites in the structure's order. The gradients are calculated with harder PAW data than usual, which can change the gradients at elements other than Bi by about a tenth.", "Spin–orbit coupling is left out, which can move the gradients at and beside Bi. In our tests it moved some heavy elements' by next to nothing, and Bi's in Bi₂Se₃ by over half."], "caution": "Some of these results are doubtful; see the notes after them.", "values": {"sites": {"Ba": {"Vzz_1e21_V_per_m2": -3.55, "asymmetry": 0.01, "isotope": "137Ba", "quadrupole_coupling_size_MHz": 20.3, "highest_NQR_line_MHz": 10.1}, "Bi": {"Vzz_1e21_V_per_m2": 3.72, "asymmetry": 0.55, "Vzz_axis": "along c", "isotope": "209Bi", "quadrupole_coupling_size_MHz": 37.9, "highest_NQR_line_MHz": 6.16}, "Cu": {"Vzz_1e21_V_per_m2": 5.7, "asymmetry": 0.46, "isotope": "63Cu", "quadrupole_coupling_size_MHz": 30.3, "highest_NQR_line_MHz": 15.7}, "S1": {"Vzz_1e21_V_per_m2": 10.7, "asymmetry": 0.04, "isotope": "33S", "quadrupole_coupling_size_MHz": 17.9, "highest_NQR_line_MHz": 8.97}, "S2": {"Vzz_1e21_V_per_m2": -3.18, "asymmetry": 0.84, "isotope": "33S", "quadrupole_coupling_size_MHz": 5.34, "highest_NQR_line_MHz": 2.96}, "S3": {"Vzz_1e21_V_per_m2": -3.07, "asymmetry": 0.01, "isotope": "33S", "quadrupole_coupling_size_MHz": 5.15, "highest_NQR_line_MHz": 2.58}}}, "structure": {"cell": {"a": 13.602, "b": 4.081, "c": 9.437, "beta": 115.33}, "sites": [["Ba", "4i", 0.1786, 0, 0.7097], ["Bi", "2a", 0, 0, 0], ["Cu", "4i", 0.4374, 0, 0.6869], ["S", "2d", 0, 0.5, 0.5], ["S", "4i", 0.1448, 0, 0.3208], ["S", "4i", 0.3848, 0, 0.0711]], "relaxed_in": "r²SCAN", "starting_structure": "a guess, made by putting other elements into another crystal's structure, and relaxing or resizing it with learned potentials"}, "ground_state": {"method": "r²SCAN", "program": "dft", "energy_above_hull_meV_per_atom": 5, "magnetic_order": "none"}, "notes_on_the_results": {"notes": ["By Löwdin's projections, Bi's p orbital along the axis of Vzz holds 0.71 electrons, and the two across it 0.71 each on average. These counts move charge from anions to cations, so they compare only between sites with like neighbours, and to about 0.03 electron. In our tests an imbalance of under 0.2 electron followed the gradient poorly.", "At Ba, Cu, S1, S2 and S3, a coarser mesh of k-points may change the gradient by up to a quarter, or by 0.04 × 10²¹ V/m² where it is small.", "Where the asymmetry is near 1, Vzz's sign and axis say little."]}, "run_times": {"this_property": ["r²SCAN single point with electric field gradients, 2 runs (10 atoms, 800 eV cutoff): 45 s (800 k-points) and 95 s (1,701 k-points) on 16 vCPUs (AMD EPYC).", "r²SCAN single point (10 atoms, 432 k-points): 16 s on 16 vCPUs (AMD EPYC).", "Together these used 42 vCPU-minutes."]}}